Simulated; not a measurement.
{"formula": "PtAuZn2", "space_group": "P4/mmm", "property": "electric field gradients and quadrupole couplings", "method": {"name": "r²SCAN", "program": "dft", "known_error": "These runs use's own PAW data, which differ from the ground state's."}, "notes": ["The gradients are for atoms at rest. Vzz is the tensor's principal value of largest size. A coupling is the size of eQVzz/h, for the isotope's tabulated quadrupole moment Q (Stone, IAEA, INDC(NDS)-0833, 2021).", "Spin–orbit coupling is left out, which can move the gradients at and beside Pt and Au. In our tests it moved some heavy elements' by next to nothing, and Bi's in Bi₂Se₃ by over half.", "We haven't compared a gradient at Pt with measurement, so the known error doesn't cover it."], "caution": "Some of these results are doubtful; see the notes after them.", "values": {"sites": {"Pt": {"Vzz_1e21_V_per_m2": 14.4, "asymmetry": 0.0}, "Au": {"Vzz_1e21_V_per_m2": 10.5, "asymmetry": 0.0, "Vzz_axis": "along c", "isotope": "197Au", "quadrupole_coupling_size_MHz": 139, "highest_NQR_line_MHz": 69.4}, "Zn": {"Vzz_1e21_V_per_m2": -1.22, "asymmetry": 0.0, "isotope": "67Zn", "quadrupole_coupling_size_MHz": 3.59, "highest_NQR_line_MHz": 1.08}}}, "structure": {"cell": {"a": 2.867, "c": 7.265}, "sites": [["Pt", "1a", 0, 0, 0], ["Au", "1b", 0, 0, 0.5], ["Zn", "2h", 0.5, 0.5, 0.2358]], "relaxed_in": "r²SCAN", "starting_structure": "a calculated one from the Alexandria database"}, "ground_state": {"method": "r²SCAN", "program": "dft", "energy_above_hull_meV_per_atom": 15, "magnetic_order": "none"}, "notes_on_the_results": {"notes": ["By Löwdin's projections in the DFT code, Au's d orbitals hold 9.77 electrons, and dxy + dx²−y² − (dxz + dyz)/2 − dz² is −0.02, with z along the axis of Vzz. These counts move charge from anions to cations, so they compare only between sites with like neighbours, and to about 0.03 electron. A positive imbalance makes Vzz more positive, but uneven p orbitals, which aren't counted, often outweigh it.", "The gradient at Pt is what is left of large parts that cancel.", "The gradient at Au is less sure than the known error says. Those of linear gold(I) were 11 to 38% too small, and those of square-planar gold(III) up to 1.9 mm/s off, most of all where the measured one is near zero.", "At Pt and Zn, a coarser mesh of k-points may change the gradient by up to a quarter, or by 0.04 × 10²¹ V/m² where it is small.", "The remaining notes are on the crystal's structure and ground state.", "Learned potentials relaxed some other structures of this formula and put them higher, and DFT didn't calculate them, so one may still be lower."]}, "run_times": {"this_property": ["r²SCAN single point with electric field gradients (4 atoms, 16,820 k-points): 2.3 min on 4 vCPUs (Intel Xeon).", "r²SCAN single point with electric field gradients on a coarser k-mesh as a check (4 atoms, 6,272 k-points): 42 s on 4 vCPUs (Intel Xeon).", "r²SCAN single point (4 atoms, 3,468 k-points): 20 s on 4 vCPUs (AMD EPYC).", "Together these used 13 vCPU-minutes."]}}